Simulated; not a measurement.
{"formula": "La2NiPdGe2", "space_group": "P-6m2", "property": "relaxed structure and formation energy", "method": {"name": "r²SCAN", "program": "dft", "known_error": "On alloys and other crystals with few anions or none in our tests, it missed measured formation enthalpies by 0.05 eV per atom and volumes by 1.5% on average. Its competing phases and elements may have used any of our builds. Put on one zero, their energies agreed within 0.13 meV per atom in nine of ten, but about one magnetic run in fifty ended in another state."}, "notes": ["A learned potential took the relaxation's first steps, and DFT finished it. No distortion of lower symmetry was looked for, except any that an order of spins or orbitals brings, so the crystal may be unstable against one.", "The hull is built from a list of measured and predicted phases of these elements, in the same method. Most of those were relaxed by a learned potential and then loosely by DFT, which in a few left the potential's cell as it was.", "In our tests the cohesive energies of 22 transition metals missed by 0.4 eV per atom on average, and a compound carries its elements' errors in proportion.", "The states at the Fermi level are averaged over about 0.1 eV.", "A label such as Ge1 counts that element's sites, in the structure's order.", "Our list of phases has no other structure of this formula, so none was compared."], "structure": {"cell": {"a": 4.249, "c": 8.546}, "sites": [["La", "2g", 0, 0, 0.2431], ["Ni", "1c", "1/3", "2/3", 0], ["Pd", "1f", "2/3", "1/3", 0.5], ["Ge", "1d", "1/3", "2/3", 0.5], ["Ge", "1e", "2/3", "1/3", 0]], "relaxed_in": "r²SCAN", "before_relaxation": {"source": "a calculated one from the Open Quantum Materials Database", "space_group": "P-6m2", "cell": {"a": 4.286, "c": 8.454}, "sites": [["La", "2g", 0, 0, 0.2437], ["Ni", "1c", "1/3", "2/3", 0], ["Pd", "1f", "2/3", "1/3", 0.5], ["Ge", "1d", "1/3", "2/3", 0.5], ["Ge", "1e", "2/3", "1/3", 0]]}}, "values": {"formation_energy_eV_per_atom": -0.858, "energy_above_hull_meV_per_atom": 34, "cohesive_energy_eV_per_atom": 4.92, "band_gap_eV": 0.0, "states_at_fermi_level_per_eV_per_atom": 1.05, "unenhanced_sommerfeld_coefficient_mJ_per_K2_per_mol_of_atoms": 2.48, "density_g_per_cm3": 7.31, "volume_Å3_per_atom": 22.27, "magnetic_order": "none", "dimensions_of_bonding": 3, "is_polar": false, "nearest_neighbours_Å": {"Ni–Ge": 2.45, "Pd–Ge": 2.45, "La–Ni": 3.22}, "neighbours": {"La": "3 Ni at 3.22 Å, 6 Ge (3 at 3.22 and 3 at 3.29 Å) and 3 Pd at 3.29 Å", "Ni": "3 Ge at 2.45 Å and 6 La at 3.22 Å", "Pd": "3 Ge at 2.45 Å and 6 La at 3.29 Å", "Ge1": "3 Pd at 2.45 Å and 6 La at 3.29 Å", "Ge2": "3 Ni at 2.45 Å and 6 La at 3.22 Å"}, "lowest_mixture_of_other_formulas": [{"formula": "LaNiGe", "space_group": "I4_1md", "share_of_atoms": 0.5, "formation_energy_eV_per_atom": -0.765, "structure_is_by_analogy": true}, {"formula": "LaPdGe", "space_group": "Pnma", "share_of_atoms": 0.5, "formation_energy_eV_per_atom": -1.019, "structure_is_by_analogy": true}], "energy_above_that_mixture_meV_per_atom": 34}, "notes_on_the_results": {"notes": ["The formation energy is relative to double hcp La, ferromagnetic fcc Ni, fcc Pd (ferromagnetic in r²SCAN, unlike the real metal; the moments lower that metal by about 10 meV per Pd atom) and diamond Ge.", "No lower state came from starting with parallel or opposed spins."]}, "run_times": {"relaxation_and_ground_state": ["The learned potential PET-OMat, first guess at the structure, which DFT may not use (6 atoms): 8 s on 4 vCPUs (AMD EPYC).", "r²SCAN single point, 11 runs: from 8 s (6 atoms, 324 k-points, light settings) to 44 s (12 atoms, 162 k-points, spin-polarised, light settings) on 4 vCPUs (AMD EPYC), summing to 3.5 min.", "r²SCAN single point, 4 runs (12 atoms, 200 k-points, spin-polarised, light settings): 15 to 67 s each on 16 vCPUs (AMD EPYC), summing to 2.5 min.", "r²SCAN relaxation (6 atoms, 405 k-points, 5 steps): 18 s on 4 vCPUs (AMD EPYC).", "r²SCAN single point with band energies (6 atoms, 405 k-points, bands at 158 k-points): 21 s on 4 vCPUs (AMD EPYC).", "Together these used 56 vCPU-minutes."]}}